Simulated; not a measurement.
{"formula": "Ba3InAs3", "space_group": "Pnma", "property": "refractive index and optical absorption", "method": {"name": "r²SCAN+rVV10 by independent particles, moved to HSE06's gap, without excitons, local fields, phonons or spin–orbit coupling", "program": "dft", "known_error": "In our tests on 54 crystals with direct gaps over 1.2 eV, it missed the refractive index measured below the gap by 3% on average, while Abbe numbers were about a quarter too high, and absorption near the edge was often only half the measured."}, "notes": ["The onsets share the error of HSE06's gap. In our tests on 150 semiconductors to which it gave 1 to 4 eV, HSE06 missed the measured gap by 0.3 eV on average, and was up to about 1 eV too narrow in ionic ones."], "caution": "Some of these results are doubtful; see the notes after them.", "structure": {"cell": {"a": 13.985, "b": 4.617, "c": 14.43}, "sites": [["Ba", "4c", 0.0805, 0.25, 0.108], ["Ba", "4c", 0.2773, 0.25, 0.3001], ["Ba", "4c", 0.3641, 0.25, 0.0012], ["In", "4c", 0.0548, 0.25, 0.7031], ["As", "4c", 0.042, 0.25, 0.3507], ["As", "4c", 0.087, 0.25, 0.8853], ["As", "4c", 0.2336, 0.25, 0.628]], "relaxed_in": "r²SCAN+rVV10", "starting_structure": "a measured one from the Crystallography Open Database"}, "values": {"refractive_index_at_long_wavelengths": 3.06, "electronic_permittivity": 9.36, "refractive_index_at_589_nm": 3.72, "refractive_index_at_589_nm_by_polarisation": {"along a": 3.6, "along b": 3.71, "along c": 3.84}, "birefringence_at_long_wavelengths": 0.108, "birefringence_at_589_nm": 0.238, "abbe_number": null, "onset_of_direct_absorption_at_1_per_μm_eV": 1.27, "onset_above_band_gap_eV": 0.22, "onset_of_direct_absorption_at_10_per_μm_eV": 2.17, "direct_absorption_at_589_nm_per_μm": 8.2, "efficiency_of_an_ideal_solar_cell_0.5_μm_thick_by_direct_absorption_percent": 26.0}, "ground_state": {"method": "r²SCAN+rVV10", "program": "dft", "energy_above_hull_meV_per_atom": 0, "magnetic_order": "none"}, "notes_on_the_results": {"notes": ["Every transition is moved up by 0.29 eV, which makes the least direct gap 1.05 eV, as in HSE06. That is also its band gap.", "The transition across r²SCAN+rVV10's least direct gap, at Γ, is forbidden or nearly so: its Kane energy 2|p|²/m is under 0.01 eV. The first transition at that point whose mean Kane energy is 1 eV or more lies 0.19 eV higher.", "Some polarisation reaches 1 per μm at 1.21 eV, and at 1.33 eV all of them do, a spread of 0.12 eV. By axis, it is first reached at 1.33 eV along a, 1.21 eV along b and 1.30 eV along c.", "Up to 8 eV, the mean ε₂, smoothed, has a peak of 12 at 3.1 eV.", "Light of 589 nm lies above the direct gap, so the index there is the real part of a complex one, which we haven't tested and which can change fast with the wavelength. The mean index rises by 0.1500 from 656 to 486 nm, for an Abbe number of 18.2, which doesn't count, since the crystal absorbs at or near those wavelengths.", "Sunlight (AM1.5G) offers 45.8 mA/cm² above the band gap of 1.05 eV, of which a film 500 nm thick on a mirror, with no reflection at its front, absorbs 37.6. With only the radiative loss of a perfect absorber with that gap, a film's efficiency would be 26.0%.", "Spin–orbit coupling, which is left out, narrows the band gap by 0.06 eV, and may move the onsets by as much.", "The remaining notes are on the crystal's structure and ground state.", "An estimate puts this formula's other structure higher. It rests on a stored DFT result in the DFT code's r²SCAN, shifted by a fit to the scale of the DFT code's r²SCAN+rVV10. Only the shift depends on a structure that a learned potential relaxed.", "At its size, the gap in r²SCAN+rVV10 is typically 20 to 40% too narrow, by our tests, and can be under half the real one."]}, "run_times": {"this_property": ["HSE06 single point with band energies (28 atoms, 6 k-points, bands at 6 k-points): 69 s on 32 vCPUs (AMD EPYC).", "r²SCAN+rVV10 single point with independent-particle optics, 2 runs (28 atoms, 40 k-points): 64 s (1 k-point for the optics, 106 empty bands) and 30 min (220 empty bands) on 16 vCPUs (AMD EPYC).", "Together these used 8.8 vCPU-hours."]}}